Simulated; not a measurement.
{"formula": "TlMgAsO4·6H2O", "space_group": "Pmn2_1", "property": "refractive index and optical absorption", "method": {"name": "r²SCAN+rVV10 by independent particles, moved to HSE06's gap, without excitons, local fields, phonons or spin–orbit coupling", "program": "dft", "known_error": "In our tests on 54 crystals with direct gaps over 1.2 eV, it missed the refractive index measured below the gap by 3% on average, while Abbe numbers were about a quarter too high, and absorption near the edge was often only half the measured."}, "notes": ["Local fields would lower the index and the absorption most for light polarised perpendicular to its layers. In our tests on four layered semiconductors, that index less the one within the layers was 0.2 to 0.6 too high, so a large birefringence may be half the real one, and a small one many times too small or of the wrong sign. If p, d or f levels of Tl form a band edge, spin–orbit coupling mixes them, which can brighten a weak or forbidden transition, though not one that parity forbids.", "The onsets share the error of HSE06's gap. In our tests on 56 compounds of Tl, Pb or Bi, HSE06 without spin–orbit coupling missed the measured gap by 0.5 eV on average, and was usually too wide.", "Coordinates of k are in the reciprocal axes of the conventional cell.", "The remaining notes are on the crystal's structure and ground state.", "The gap in r²SCAN+rVV10 is typically 20 to 30% too narrow, by our tests.", "With spin–orbit coupling a gap in r²SCAN+rVV10 is usually too narrow, so it needn't be nearer the real one than the gap without."], "caution": "Some of these results are doubtful; see the notes after them.", "values": {"refractive_index_at_long_wavelengths": 1.63, "electronic_permittivity": 2.64, "refractive_index_at_589_nm": 1.65, "refractive_index_at_589_nm_by_polarisation": {"along a": 1.64, "along b": 1.65, "along c": 1.65}, "birefringence_at_long_wavelengths": 0.007, "birefringence_at_589_nm": 0.008, "abbe_number": 46, "onset_of_direct_absorption_at_1_per_μm_eV": 6.18, "onset_above_band_gap_eV": 0.14, "onset_of_direct_absorption_at_10_per_μm_eV": 6.27, "direct_absorption_at_589_nm_per_μm": 0, "efficiency_of_an_ideal_solar_cell_0.5_μm_thick_by_direct_absorption_percent": 0.0}, "structure": {"cell": {"a": 6.921, "b": 6.157, "c": 11.236}, "sites": [["Tl", "2a", 0, 0.1324, -0.0014], ["Mg", "2a", 0, 0.1169, 0.6564], ["H", "2a", 0, 0.6674, 0.6252], ["H", "2a", 0, 0.7771, 0.4967], ["H", "4b", 0.1148, 0.4952, 0.7736], ["H", "4b", 0.1774, 0.6901, 0.0835], ["H", "4b", 0.1799, 0.8934, 0.3052], ["H", "4b", 0.204, 0.2812, 0.465], ["H", "4b", 0.2417, 0.8669, 0.7891], ["As", "2a", 0, 0.5115, 0.2854], ["O", "2a", 0, 0.4312, 0.7324], ["O", "2a", 0, 0.5431, 0.1366], ["O", "2a", 0, 0.7589, 0.3524], ["O", "2a", 0, 0.8068, 0.5839], ["O", "4b", 0.2013, 0.3791, 0.33], ["O", "4b", 0.2042, 0.0216, 0.7792], ["O", "4b", 0.2234, 0.2149, 0.5449]], "relaxed_in": "r²SCAN+rVV10", "starting_structure": "a calculated one from the Materials Project"}, "ground_state": {"method": "r²SCAN+rVV10", "program": "dft", "energy_above_hull_meV_per_atom": 0, "magnetic_order": "none"}, "notes_on_the_results": {"notes": ["Every transition is moved up by 1.06 eV, which makes the least direct gap 6.06 eV, as in HSE06. The band gap in HSE06 is 6.04 eV, and without phonons nothing is absorbed between the two.", "The transition across r²SCAN+rVV10's least direct gap, at the zone-boundary point k = (0, 0.5, 0), is weak: its Kane energy 2|p|²/m is 0.03 eV, as a mean over polarisations (0.00 along a, 0.00 along b and 0.10 along c). The first transition at that point whose mean Kane energy is 1 eV or more lies 0.15 eV higher.", "The polarisations' onsets lie close together: their spread, from where one reaches 1 per μm to where all do, is 0.07 eV.", "Up to 13 eV, the mean ε₂, smoothed, has peaks of 1.3 at 6.5 eV, 3.5 at 7.5 eV, 1.4 at 9.2 eV and 2.1 at 10.6 eV.", "Spin–orbit coupling, which is left out, narrows the least direct gap by 0.27 eV, and may move the onsets by as much."]}, "run_times": {"this_property": ["HSE06 single point with band energies (50 atoms, 18 k-points, bands at 7 k-points): 74 s on 16 vCPUs (AMD EPYC).", "r²SCAN+rVV10 single point with independent-particle optics, 2 runs (50 atoms, 36 k-points): 29 s (1 k-point for the optics, 81 empty bands) and 3.4 min (118 empty bands) on 16 vCPUs (AMD EPYC).", "Together these used 82 vCPU-minutes."]}}